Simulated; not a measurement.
{"formula": "Sr2CuF7", "space_group": "C2/c", "property": "band gap under pressure", "method": {"name": "r²SCAN, from cells of slightly less and more volume with the shape and atoms relaxed, at 0 K", "program": "dft", "known_error": "In our tests of r²SCAN on nine mostly stiff crystals without moments, the gap's dE/d ln V was on average 1.0 eV from the measured one and its dE/dP 7 meV per GPa, though a soft crystal's error per GPa can be many times that."}, "notes": ["The remaining notes are on the crystal's structure and ground state.", "In our tests on oxides and fluorides of Cu or Ag that is beyond divalent, the gap in r²SCAN was typically 45 to 65% narrower than HSE06's, which may itself be too wide."], "caution": "Some of these results are doubtful; see the notes after them.", "values": {"gap_slope_with_pressure_meV_per_GPa": -4.7, "gap_slope_with_log_volume_eV": 0.16, "least_direct_gap_slope_with_log_volume_eV": 0.48, "hydrostatic_bulk_modulus_GPa": 33.6}, "structure": {"cell": {"a": 12.108, "b": 8.027, "c": 6.413, "beta": 103.98}, "sites": [["Sr", "8f", 0.1633, 0.1568, 0.2419], ["Cu", "4e", 0, 0.7117, 0.25], ["F", "4e", 0, 0.9851, 0.25], ["F", "8f", 0.0259, 0.3001, 0.4893], ["F", "8f", 0.1463, 0.2928, 0.8744], ["F", "8f", 0.2399, 0.0878, 0.6085]], "relaxed_in": "r²SCAN", "starting_structure": "a calculated one from the Alexandria database"}, "ground_state": {"method": "r²SCAN", "program": "dft", "energy_above_hull_meV_per_atom": 77, "band_gap_eV": 0.94, "magnetic_order": "none"}, "notes_on_the_results": {"notes": ["With 2% less and more volume (steps of 0.02 in ln V), and the shape and atoms relaxed, the pressure changes by +0.69 and −0.65 GPa, which is a bulk modulus of 33.6 GPa. Each 1% of volume changes a by 0.08%, b by 0.47% and c by 0.51%, and the angles too.", "The r²SCAN gap changes by −2 meV when squeezed and by +4 meV when stretched, so dE/d ln V is 0.16 eV and dE/dP is −4.7 meV per GPa.", "The least direct gap changes by −9 meV when squeezed and by +10 meV when stretched, so its dE/d ln V is 0.48 eV and its dE/dP is −14.3 meV per GPa.", "A slope of under 1 eV in the volume is within the method's error, so even its sign is unsure.", "The remaining notes are on the crystal's structure and ground state.", "The crystal's relaxation moved far from the starting structure."]}, "run_times": {"this_property": ["r²SCAN relaxation in a fixed cell, 9 runs (20 atoms, 126 k-points): from 10 s (2 steps) to 44 s (5 steps) on 16 vCPUs, summing to 4.0 min.", "r²SCAN single point with band energies, 3 runs (20 atoms, bands at 26 k-points): from 7 s to 10 s (both of those: 72 k-points) on 16 vCPUs, summing to 26 s.", "Together these used 71 vCPU-minutes."]}}